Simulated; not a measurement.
{"formula": "YPt4Al3", "space_group": "R-3m", "property": "electric field gradients and quadrupole couplings", "method": {"name": "r²SCAN", "program": "dft", "known_error": "These runs use's own PAW data, which differ from the ground state's."}, "notes": ["The gradients are for atoms at rest. Vzz is the tensor's principal value of largest size. A coupling is the size of eQVzz/h, for the isotope's tabulated quadrupole moment Q (Stone, IAEA, INDC(NDS)-0833, 2021). A site's number counts its element's sites in the structure's order.", "Spin–orbit coupling is left out, which can move the gradients at and beside Pt. In our tests it moved some heavy elements' by next to nothing, and Bi's in Bi₂Se₃ by over half."], "caution": "Some of these results are doubtful; see the notes after them.", "structure": {"cell": {"a": 4.252, "c": 25.719}, "sites": [["Y", "3a", 0, 0, 0], ["Pt", "6c", 0, 0, 0.1355], ["Pt", "6c", 0, 0, 0.4034], ["Al", "3b", 0, 0, 0.5], ["Al", "6c", 0, 0, 0.2427]], "relaxed_in": "r²SCAN", "starting_structure": "a calculated one from the Alexandria database"}, "values": {"sites": {"Y": {"Vzz_1e21_V_per_m2": -0.9, "asymmetry": 0.0}, "Pt1": {"Vzz_1e21_V_per_m2": 1.57, "asymmetry": 0.0, "Vzz_axis": "along c (towards a neighbouring Al)"}, "Pt2": {"Vzz_1e21_V_per_m2": 1.09, "asymmetry": 0.0, "Vzz_axis": "along c (towards a neighbouring Al)"}, "Al1": {"Vzz_1e21_V_per_m2": -0.17, "asymmetry": 0.0, "isotope": "27Al", "quadrupole_coupling_size_MHz": 0.611, "highest_NQR_line_MHz": 0.183}, "Al2": {"Vzz_1e21_V_per_m2": 2.65, "asymmetry": 0.0, "isotope": "27Al", "quadrupole_coupling_size_MHz": 9.39, "highest_NQR_line_MHz": 2.82}}}, "ground_state": {"method": "r²SCAN", "program": "dft", "energy_above_hull_meV_per_atom": 43, "magnetic_order": "none"}, "notes_on_the_results": {"notes": ["At Pt1, a coarser mesh of k-points changes the gradient by 13%.", "By Löwdin's projections in the DFT code, Pt1's d orbitals hold 9.06 electrons, and dxy + dx²−y² − (dxz + dyz)/2 − dz² is −0.02, with z along the axis of Vzz; Pt2's d orbitals hold 9.05 electrons, and dxy + dx²−y² − (dxz + dyz)/2 − dz² is −0.08, with z along the axis of Vzz. These counts move charge from anions to cations, so they compare only between sites with like neighbours, and to about 0.03 electron. A positive imbalance makes Vzz more positive, but uneven p orbitals, which aren't counted, often outweigh it.", "The gradient at Pt1 and Pt2 is what is left of large parts that cancel.", "At Y, Al1 and Al2, a coarser mesh of k-points may change the gradient by up to a quarter, or by 0.04 × 10²¹ V/m² where it is small.", "We haven't compared a gradient at Pt1 and Pt2 with measurement, so the known error doesn't cover it."]}, "run_times": {"this_property": ["r²SCAN single point with electric field gradients (8 atoms, 3,200 k-points): 47 s on 4 vCPUs (Intel Xeon).", "r²SCAN single point with electric field gradients on a coarser k-mesh as a check (8 atoms, 1,350 k-points): 41 s on 4 vCPUs (Intel Xeon).", "r²SCAN single point (8 atoms, 722 k-points): 16 s on 4 vCPUs (AMD EPYC).", "Together these used 6.9 vCPU-minutes."]}}